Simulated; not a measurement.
{"formula": "BiCrSnO6", "space_group": "P4_2nm", "property": "magnetic ground state among collinear orders", "method": {"name": "r²SCAN+U (U = 1 eV on Cr)", "program": "dft", "known_error": "On oxides and halides with a U in our tests, it told rightly whether a magnet has a net moment or is an antiferromagnet in 158 of 184, missed measured ordered moments by 0.3 μB on average, and gave an order to 10 of 11 that really have none. Its competing phases and elements may have used one too. Put on one zero, their energies agreed within 0.13 meV per atom in nine of ten, but about one magnetic run in fifty ended in another state."}, "notes": ["The moments are spins alone, and a site's is that within a sphere whose radius is about 0.4 of its atom's shortest bond.", "The values with spin–orbit coupling rest on a further run, with no atom moved and the spins started along c. All the others leave it out.", "In our tests on oxides, the gap in r²SCAN with a U missed measured ones by 0.5 eV on average, and was about as often too wide as too narrow."], "caution": "Some of these results are doubtful; see the notes after them.", "values": {"magnetic_order": "antiferromagnetic", "kind_of_order_is_decided_in_this_method": true, "net_moment_μB_per_formula_unit": 0.0, "site_moments_μB": {"Cr": [2.42, -2.42]}, "with_spin_orbit": {"sizes_of_spin_moments_μB": {"Cr": 2.42}}, "without_it_on_the_same_k_points": {"sizes_of_spin_moments_μB": {"Cr": 2.42}}, "list_of_orders": [{"order": "the ground state's order (spins opposed in all of the Cr–Cr pairs at 4.74 Å and half at 5.83 Å)", "energy_meV_per_magnetic_atom": -5.3}, {"order": "spins opposed in half of the Cr–Cr pairs at 4.74 Å and half at 5.83 Å", "energy_meV_per_magnetic_atom": -4.9}, {"order": "spins opposed in none of the Cr–Cr pairs at 4.74 Å and all at 5.83 Å", "energy_meV_per_magnetic_atom": -4.7}, {"order": "spins opposed in none of the Cr–Cr pairs at 4.74 Å and half at 5.83 Å", "energy_meV_per_magnetic_atom": -2.6}, {"order": "parallel spins", "energy_meV_per_magnetic_atom": 0}]}, "structure": {"cell": {"a": 4.735, "c": 9.557}, "sites": [["Bi", "2a", 0, 0, 0], ["Cr", "2a", 0, 0, 0.3334], ["Sn", "2a", 0, 0, 0.6674], ["O", "4c", 0.1861, 0.1861, 0.4964], ["O", "4c", 0.1921, 0.1921, 0.1744], ["O", "4c", 0.2016, 0.2016, 0.8306]], "relaxed_in": "r²SCAN+U (U = 1 eV on Cr)", "starting_structure": "a calculated one from the Alexandria database"}, "ground_state": {"method": "r²SCAN+U", "program": "dft", "energy_above_hull_meV_per_atom": 82}, "notes_on_the_results": {"notes": ["By their coarse meshes of k-points, the list's energies can be several meV off.", "Spins are opposed in all of the Cr–Cr pairs at 4.74 Å and in half at 5.83 Å. The spins form (111) layers 1.6 Å apart, two up and two down.", "This is the lowest state found from eight collinear starts. The list's distances and energies, per Cr, are from rougher runs with fewer k-points, on the structure relaxed from parallel spins. With the full k-points, and relaxed only where that promised a gain, this state lies 5.3 meV per Cr below parallel spins. Relaxing this order promised next to no gain, so its structure is the one to which the parallel start relaxed. The list leaves out the state without moments, which lies at +2435.", "The ground state's band edges weren't searched for again with spin–orbit coupling, so its gap with that may be too wide."]}}